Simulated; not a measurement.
{"formula": "Ba2IrPdGe", "space_group": "P4/nmm", "property": "plasma frequency and Fermi velocity", "method": {"name": "r²SCAN", "program": "The DFT code and BoltzTraP2 26.3.1", "known_error": "In our tests on 28 metals, its plasma frequencies missed the measured ones by 13% in the median and were mostly too high, most of all in the magnets Fe and FeSn, at 1.7 and 2.6 times the measured."}, "notes": ["BoltzTraP2 interpolated the bands from 198 irreducible k-points. The sums over the Fermi surface are at 300 K, without spin–orbit coupling. The plasma frequency is Drude's, unscreened. All electrons are taken to have one mean free path λ, which isn't calculated. Correlations that make electrons heavier are left out."], "structure": {"origin_choice": 2, "cell": {"a": 4.336, "c": 15.532}, "sites": [["Ba", "2c", 0.25, 0.25, 0.1757], ["Ba", "2c", 0.25, 0.25, 0.5968], ["Ir", "2a", 0.75, 0.25, 0], ["Pd", "2c", 0.25, 0.25, 0.3827], ["Ge", "2c", 0.25, 0.25, 0.9194]], "relaxed_in": "r²SCAN", "starting_structure": "a calculated one from the Alexandria database"}, "values": {"plasma_frequency_eV": 2.16, "rms_fermi_velocity_1e5_m_per_s": 4.15, "resistivity_times_mean_free_path_1e-16_ohm_m2": 45.2, "lowest_plasma_frequency_eV": 1.34, "highest_plasma_frequency_eV": 2.47, "resistivity_times_mean_free_path_along_best_axis_1e-16_ohm_m2": 34.5, "resistivity_times_mean_free_path_along_worst_axis_1e-16_ohm_m2": 119}, "ground_state": {"method": "r²SCAN", "program": "dft", "energy_above_hull_meV_per_atom": 49, "magnetic_order": "none"}, "notes_on_the_results": {"notes": ["The plasma frequency is 2.47 eV in the ab plane and 1.34 along c, with a root mean square of 2.16. On their own k-mesh, these sums have 0.30 states per eV and atom at the Fermi level.", "The resistivity times λ is 34.5 × 10⁻¹⁶ Ω m² in the ab plane and 119 along c, with a harmonic mean of 45.2."]}, "run_times": {"this_property": ["r²SCAN single point with band energies (10 atoms, 243 k-points, bands at 40 k-points): 15 s on 4 vCPUs (AMD EPYC).", "r²SCAN single point with band energies, 4 runs (10 atoms, 243 k-points): from 10 s (bands at 198 k-points) to 27 s (bands at 84 k-points) on 16 vCPUs, summing to 68 s.", "BoltzTraP2, band interpolation and Boltzmann transport, 3 runs (10 atoms, 4 bands): from 2 s (40 irreducible k-points) to 3 s (84 irreducible k-points) on 4 vCPUs (AMD EPYC), summing to 7 s.", "Together these used 20 vCPU-minutes."]}}